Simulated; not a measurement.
{"material": "Fm-3m LaTe(100) on Cmcm SrSn(111)", "family": "joints between two conductors", "design": {"substrate": "SrSn", "film": "LaTe", "fit": 1}, "method": "One abrupt interface between two stoichiometric slabs in vacuum, at 0 K, with the film strained to the substrate. Indices are on the axes of each space group's standard setting. Each crystal was relaxed beforehand in r²SCAN+rVV10 in VASP. The learned potential PET-MAD ranked its faces and endings, and with D3 chose the arrangement, and but for magnetic metals and some other magnets set the film's thinning and inner displacements and each slab's far face, which DFT holds as they are. r²SCAN+rVV10 in our DFT code (PAW, 480 eV, dipole correction) relaxed up to 6 Å on each side of the interface, and the same atoms of each slab alone, for up to three pairs of endings. The values are those of the pair with the highest work of separation less the cost of its two cuts, which is the potential's less what the bare slabs gain in DFT.", "check_against_measurements": {"summary": "The works were compared with published values for 30 pairs. The 6 pairs of solid elements, whose values rest on estimated surface energies, were 0.27 J/m² off (root mean square), but the 24 of a metal on a carbide, nitride or boride, mostly measured as liquid drops and then raised by 28% (the median by which the solid metals' calculated surface energies exceed their liquids' measured surface tensions), were 1.3 J/m² too high on average, and their differences hardly beat predicting none (1.15 against 1.26 J/m²). The work functions of 41 faces, nearly all of elements, were 0.31 eV off, and 0.11 eV too low on average. Works between other compounds, and the distance, are unchecked. About a fifth of the library was added after this comparison: most of its magnets, ordered alloys and semimetals, every crystal of over 24 atoms, and those with Pr, Nd or a noble gas.", "properties": {"work of separation": {"bar": "missed, with an error in a change of 1.18 J/m², against a bar of 0.45 and 1.44 for predicting no change", "least_change_taken_as_resolved": "1.45 J/m²"}, "contact potential": {"bar": "missed, with an error in a change of 0.41 eV, against a bar of 0.30 and 0.82 for predicting no change", "least_change_taken_as_resolved": "0.45 eV"}}}, "warnings": ["Nothing tests how far the two crystals would react in time, or whether this interface could be grown. Other faces, endings or oxygen contents can give very different values."], "substrate": {"formula": "SrSn", "space_group": "Cmcm", "lattice_lengths_A": [5.071, 12.067, 4.5], "face": "(111)", "cells_in_the_ending": 1, "outer_planes_before_relaxing": "SrSn, SrSn at 1.0 Å", "on_the_relaxed_bare_face": "each element's outermost atom lies at a depth of 0.0 Å for Sn and 0.1 Å for Sr", "bare_work_function_eV": 3.47}, "film": {"formula": "LaTe", "space_group": "Fm-3m", "lattice_lengths_A": [6.466, 6.466, 6.466], "face": "(100)", "cells_in_the_ending": 1, "outer_planes_before_relaxing": "LaTe, LaTe at 3.2 Å", "on_the_relaxed_bare_face": "each element's outermost atom lies at a depth of 0.0 Å for Te and 0.4 Å for La", "note": "The lattice lengths are the unstrained crystal's, and the bare levels the strained film's.", "bare_work_function_eV": 2.75}, "fit": "6 cells of LaTe(100) on 3 of SrSn(111), with [001] along [1-10], in 127.4 Å² and 96 atoms; the film is strained by +2.5% and −0.9% in the plane and +0.0% along its normal", "values": {"work_of_separation_J_per_m2": 0.87, "shortest_distance_across_A": 3.17, "contact_potential_eV": -0.72}, "standard_errors": {}, "definitions": {"work_of_separation_J_per_m2": "The energy to part the interface into two relaxed slabs, with the film still strained.", "shortest_distance_across_A": "The shortest distance between an atom of the substrate and one of the film.", "contact_potential_eV": "The film's work function less the substrate's, on the bare faces that join."}, "search": ["the learned potential PET-MAD, with D3's dispersion, relaxed 32 placings, and has a work of separation of 0.88 J/m² for this one", "SrSn ends, before relaxing and in one cell of its face, in SrSn, SrSn at 1.0 Å", "LaTe ends, before relaxing and in one cell of its face, in LaTe, LaTe at 3.2 Å"], "other_endings": [], "bonding": "shortest distance across 3.17 Å (La–Sn, the film's atom first); contacts within 1.17 times their covalent radii and 0.7 Å of both atoms' shortest: La–Sn 5.5 per nm² at 3.17–3.57 Å, Te–Sr 4.7 per nm² at 3.28–3.89 Å, La–Sr 2.4 per nm² at 3.68–4.06 Å", "structure": {"cell_A": [[6.545, 0.0, 0.0], [-0.652, 19.465, 0.0], [0.0, 0.0, 38.4]], "symbols": "Sn Sr Sr Sn Sn Sr Sr Sn Sn Sr Sr Sn Sn Sr Sr Sn Sn Sr Sr Sn Sn Sr Sr Sn Sn Sr Sr Sn Sn Sr Sr Sn Sn Sr Sr Sn Sn Sr Sr Sn Sn Sr Sr Sn Sn Sr Sr Sn La Te La Te La Te La Te La Te La Te La Te La Te La Te La Te La Te La Te La Te La Te La Te La Te La Te La Te La Te La Te La Te La Te La Te La Te", "substrate_atoms": 48, "positions_from_the_learned_potential_A": [[5.71, 4.01, 7.54], [5.37, 0.59, 7.68], [2.38, 3.19, 8.37], [4.08, 6.2, 8.51], [3.76, 0.78, 10.72], [5.45, 3.83, 10.93], [2.41, 6.35, 11.64], [2.11, 2.92, 11.84], [3.87, 3.93, 14.01], [3.42, 0.52, 14.14], [0.51, 3.05, 14.96], [2.24, 6.09, 15.11], [1.75, 0.55, 17.24], [3.64, 3.65, 17.49], [0.67, 6.31, 18.05], [0.33, 2.83, 18.4], [1.13, 10.5, 7.54], [0.79, 7.07, 7.68], [4.35, 9.68, 8.37], [6.05, 12.69, 8.51], [5.72, 7.27, 10.72], [0.87, 10.32, 10.93], [4.38, 12.84, 11.64], [4.07, 9.41, 11.84], [5.79, 10.45, 14.03], [5.49, 7.03, 14.17], [2.46, 9.51, 14.88], [4.05, 12.59, 15.03], [3.97, 7.15, 17.39], [5.49, 10.27, 17.55], [2.29, 12.87, 17.91], [2.26, 9.43, 18.18], [3.1, 16.98, 7.54], [2.76, 13.56, 7.68], [-0.23, 16.16, 8.37], [1.47, 19.18, 8.51], [1.14, 13.76, 10.72], [2.83, 16.81, 10.93], [-0.2, 19.33, 11.64], [-0.51, 15.9, 11.84], [1.14, 16.94, 13.99], [0.8, 13.53, 14.15], [4.3, 16.02, 14.83], [-0.59, 19.1, 14.99], [5.59, 13.69, 17.32], [0.61, 16.7, 17.36], [4.27, 19.22, 17.91], [3.76, 15.88, 18.15], [2.38, 0.89, 30.46], [5.66, 0.89, 30.86], [5.65, 0.89, 27.53], [2.38, 0.89, 27.39], [2.58, 0.88, 24.21], [5.84, 0.86, 24.31], [6.2, 1.05, 21.13], [2.97, 0.79, 20.97], [2.16, 7.38, 30.46], [5.44, 7.38, 30.86], [5.44, 7.38, 27.53], [2.16, 7.38, 27.39], [1.91, 7.37, 24.27], [5.17, 7.35, 24.18], [4.55, 7.49, 20.79], [1.4, 7.17, 21.17], [5.54, 4.14, 30.46], [2.27, 4.14, 30.86], [2.27, 4.13, 27.53], [5.55, 4.13, 27.39], [5.45, 4.09, 24.23], [2.19, 4.12, 24.35], [2.01, 3.99, 21.21], [5.19, 4.32, 21.04], [1.95, 13.87, 30.46], [5.22, 13.87, 30.86], [5.22, 13.86, 27.53], [1.95, 13.86, 27.39], [2.07, 13.86, 24.27], [5.33, 13.83, 24.14], [5.23, 14.04, 20.68], [1.94, 13.7, 21.1], [5.33, 10.62, 30.46], [2.06, 10.62, 30.86], [2.06, 10.62, 27.53], [5.33, 10.62, 27.39], [5.15, 10.57, 24.24], [1.9, 10.61, 24.33], [1.82, 10.43, 21.16], [5.15, 10.71, 21.01], [5.11, 17.11, 30.46], [1.84, 17.11, 30.86], [1.84, 17.11, 27.53], [5.11, 17.11, 27.39], [5.4, 17.08, 24.2], [2.12, 17.09, 24.25], [2.44, 17.0, 21.04], [5.76, 17.27, 20.99]], "relaxed_positions_A": [[5.71, 4.01, 7.54], [5.37, 0.59, 7.68], [2.38, 3.19, 8.37], [4.08, 6.2, 8.51], [3.76, 0.78, 10.72], [5.45, 3.83, 10.93], [2.41, 6.35, 11.64], [2.11, 2.92, 11.84], [3.87, 3.94, 14.0], [3.41, 0.52, 14.15], [0.51, 3.05, 14.96], [2.23, 6.08, 15.13], [1.75, 0.56, 17.22], [3.65, 3.7, 17.54], [0.66, 6.32, 18.07], [0.36, 2.8, 18.39], [1.13, 10.5, 7.54], [0.79, 7.07, 7.68], [4.35, 9.68, 8.37], [6.05, 12.69, 8.51], [5.72, 7.27, 10.72], [0.87, 10.32, 10.93], [4.38, 12.84, 11.64], [4.07, 9.41, 11.84], [5.78, 10.45, 14.01], [5.48, 7.02, 14.19], [2.45, 9.52, 14.87], [4.04, 12.58, 15.05], [3.96, 7.17, 17.38], [5.47, 10.28, 17.59], [2.27, 12.88, 17.91], [2.24, 9.41, 18.17], [3.1, 16.98, 7.54], [2.76, 13.56, 7.68], [-0.23, 16.16, 8.37], [1.47, 19.18, 8.51], [1.14, 13.76, 10.72], [2.83, 16.81, 10.93], [-0.2, 19.33, 11.64], [-0.51, 15.9, 11.84], [1.12, 16.95, 13.99], [0.77, 13.53, 14.18], [4.29, 16.03, 14.85], [-0.59, 19.1, 14.99], [5.57, 13.69, 17.35], [0.59, 16.7, 17.43], [4.25, 19.23, 17.96], [3.74, 15.87, 18.15], [2.38, 0.88, 30.52], [5.65, 0.88, 30.92], [5.65, 0.87, 27.6], [2.38, 0.87, 27.45], [2.53, 0.88, 24.22], [5.79, 0.84, 24.34], [6.25, 1.03, 21.15], [3.0, 0.72, 20.97], [2.16, 7.36, 30.52], [5.44, 7.36, 30.92], [5.44, 7.36, 27.6], [2.16, 7.36, 27.45], [1.94, 7.33, 24.3], [5.2, 7.34, 24.24], [4.54, 7.41, 20.83], [1.38, 7.13, 21.19], [5.54, 4.12, 30.52], [2.27, 4.12, 30.92], [2.27, 4.11, 27.6], [5.54, 4.11, 27.45], [5.5, 4.08, 24.25], [2.24, 4.11, 24.39], [1.96, 3.9, 21.23], [5.15, 4.25, 21.05], [1.94, 13.85, 30.52], [5.22, 13.85, 30.92], [5.22, 13.85, 27.6], [1.95, 13.85, 27.45], [2.01, 13.84, 24.29], [5.28, 13.83, 24.18], [5.25, 13.93, 20.74], [1.97, 13.65, 21.09], [5.33, 10.61, 30.52], [2.06, 10.61, 30.92], [2.05, 10.6, 27.6], [5.33, 10.6, 27.45], [5.19, 10.58, 24.28], [1.92, 10.58, 24.36], [1.85, 10.39, 21.16], [5.16, 10.62, 21.03], [5.11, 17.1, 30.52], [1.84, 17.1, 30.92], [1.84, 17.09, 27.6], [5.11, 17.09, 27.45], [5.35, 17.06, 24.26], [2.07, 17.08, 24.29], [2.45, 16.9, 21.05], [5.76, 17.21, 21.02]], "largest_force_eV_per_A": 0.018}, "run_times": ["structure search with the learned potential PET-MAD and D3 (96 atoms): 122 s on 16 vCPUs (AMD EPYC).", "r²SCAN+rVV10 relaxation of a slab in our DFT code, 3 runs (48 to 96 atoms): 22 to 571 s each on 16 vCPUs (AMD EPYC).", "r²SCAN+rVV10 single point of a slab in our DFT code, 3 runs (48 to 96 atoms): 31 to 254 s each on 16 vCPUs (AMD EPYC, Intel Xeon)."]}